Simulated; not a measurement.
{"formula": "C7H3Cl2NO", "space_group": "P-1", "property": "refractive index and optical absorption", "method": {"name": "r²SCAN+rVV10 by independent particles, moved to HSE06's gap, without excitons, local fields, phonons or spin–orbit coupling", "program": "dft", "known_error": "In our tests on three crystals of molecules or rare-gas atoms the refractive index was 6 to 9% too high, partly because their relaxed cells are denser than the measured ones."}, "notes": ["Local fields, which are strong in a molecule or a molecular ion, would lower the index most along its bonds, and can halve the birefringence, though they hardly changed a carbonate's.", "The onsets rest on HSE06's gap, which is too narrow in such crystals, and leave out excitons, which lower a real edge and so take back much of that error, or reverse it. In our two tests, that gap lay 0.3 and 0.4 eV above the measured edge of absorption.", "Coordinates of k are in the reciprocal axes of the conventional cell.", "The remaining notes are on the crystal's structure and ground state.", "In a crystal of molecules, the gap in r²SCAN+rVV10 was typically 35 to 45% narrower than by G₀W₀ in our tests."], "values": {"refractive_index_at_long_wavelengths": 1.86, "electronic_permittivity": 3.47, "refractive_index_at_589_nm": 1.93, "refractive_index_at_589_nm_by_polarisation": {"at 17° from a": 1.59, "nearly perpendicular to the ab plane": 1.92, "at 7° from b": 2.22}, "birefringence_at_long_wavelengths": 0.544, "birefringence_at_589_nm": 0.631, "abbe_number": 17, "onset_of_direct_absorption_at_1_per_μm_eV": 4.17, "onset_above_band_gap_eV": 0.13, "onset_of_direct_absorption_at_10_per_μm_eV": 4.28, "direct_absorption_at_589_nm_per_μm": 0, "efficiency_of_an_ideal_solar_cell_0.5_μm_thick_by_direct_absorption_percent": 0.0}, "structure": {"cell": {"a": 7.139, "b": 8.918, "c": 12.017, "alpha": 78.49, "beta": 75, "gamma": 73.76}, "sites": [["C", "2i", 0.1144, 0.2554, 0.143], ["C", "2i", 0.1445, 0.4057, 0.1215], ["C", "2i", 0.1758, 0.0005, 0.0773], ["C", "2i", 0.1997, 0.1566, 0.0569], ["C", "2i", 0.235, 0.1707, 0.435], ["C", "2i", 0.2428, 0.0112, 0.4577], ["C", "2i", 0.2484, 0.4092, 0.4997], ["C", "2i", 0.2498, 0.2468, 0.5222], ["C", "2i", 0.2524, 0.465, 0.0142], ["C", "2i", 0.2636, 0.9233, 0.5667], ["C", "2i", 0.2745, 0.1623, 0.631], ["C", "2i", 0.2828, 0.0031, 0.6516], ["C", "2i", 0.3101, 0.2111, 0.9494], ["C", "2i", 0.3325, 0.3635, 0.9285], ["H", "2i", 0.0236, 0.2165, 0.225], ["H", "2i", 0.2218, 0.2351, 0.3499], ["H", "2i", 0.2173, 0.6761, 0.0508], ["H", "2i", 0.2572, 0.7193, 0.5316], ["H", "2i", 0.2909, 0.2207, 0.6974], ["H", "2i", 0.3763, 0.1345, 0.8829], ["O", "2i", 0.2672, 0.7713, 0.5945], ["O", "2i", 0.2815, 0.609, 0.9886], ["N", "2i", 0.16, 0.872, 0.0932], ["N", "2i", 0.2485, 0.5413, 0.4834], ["Cl", "2i", 0.0477, 0.5265, 0.229], ["Cl", "2i", 0.2351, 0.9128, 0.3496], ["Cl", "2i", 0.324, 0.8938, 0.7822], ["Cl", "2i", 0.4597, 0.4339, 0.7948]], "relaxed_in": "r²SCAN+rVV10", "starting_structure": "a measured one from the Crystallography Open Database"}, "ground_state": {"method": "r²SCAN+rVV10", "program": "dft", "energy_above_hull_meV_per_atom": 298, "magnetic_order": "none"}, "notes_on_the_results": {"notes": ["Every transition is moved up by 0.77 eV, which makes the least direct gap 4.16 eV, as in HSE06. The band gap in HSE06 is 4.03 eV, and without phonons nothing is absorbed between the two.", "The transition across r²SCAN+rVV10's least direct gap, at a point near k = (0.22, 0.04, −0.07), is weak: its Kane energy 2|p|²/m is 0.03 eV, as a mean over polarisations. The first transition at that point whose mean Kane energy is 1 eV or more lies 0.16 eV higher.", "Some polarisation reaches 1 per μm at 4.16 eV, and at 4.37 eV all of them do, a spread of 0.22 eV. The first polarisation lies at 14° from b and the last at 40° from a, 77° apart.", "Up to 11 eV, the mean ε₂, smoothed by 0.1 eV, has 5 peaks, of which the lowest in energy and the most prominent are 5.4 at 4.6 eV, 1.2 at 6.5 eV, 2.0 at 8.1 eV and 3.1 at 9.1 eV.", "The remaining notes are on the crystal's structure and ground state.", "Its volume ends 5% smaller than in the measured structure from which it began. The calculation leaves out thermal and zero-point expansion."]}, "run_times": {"this_property": ["HSE06 single point with band energies (56 atoms, 12 k-points, bands at 7 k-points): 47 s on 32 vCPUs (Intel Xeon).", "r²SCAN+rVV10 single point with independent-particle optics (56 atoms, 32 k-points, 268 bands, k·p interpolation between the k-points): 1.9 min on 16 vCPUs (Intel Xeon).", "r²SCAN+rVV10 single point with independent-particle optics (56 atoms, 32 k-points, 1 k-point for the optics, 84 empty bands): 33 s on 16 vCPUs (AMD EPYC).", "Together these used 65 vCPU-minutes."]}}